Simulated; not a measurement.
{"formula": "Y7Ge3N2", "space_group": "Cmmm", "property": "electric field gradients and quadrupole couplings", "method": {"name": "r²SCAN", "program": "dft", "known_error": "In our tests on 74 crystals, 83 quadrupole couplings of various elements lay typically 10% from the measured ones, and within 25% four times in five, though small ones can be far off."}, "notes": ["The gradients are for atoms at rest. Vzz is the tensor's principal value of largest size. A coupling is the size of eQVzz/h, for the isotope's tabulated quadrupole moment Q (Stone, IAEA, INDC(NDS)-0833, 2021). A site's number counts its element's sites in the structure's order."], "caution": "Some of these results are doubtful; see the notes after them.", "values": {"sites": {"Y1": {"Vzz_1e21_V_per_m2": -15.7, "asymmetry": 0.09}, "Y2": {"Vzz_1e21_V_per_m2": -5.21, "asymmetry": 0.37}, "Y3": {"Vzz_1e21_V_per_m2": -17.5, "asymmetry": 0.06}, "Y4": {"Vzz_1e21_V_per_m2": -23.1, "asymmetry": 0.01}, "Ge1": {"Vzz_1e21_V_per_m2": null}, "Ge2": {"Vzz_1e21_V_per_m2": 0.68, "asymmetry": 0.18, "isotope": "73Ge", "quadrupole_coupling_size_MHz": 3.24, "highest_NQR_line_MHz": 0.539}, "N": {"Vzz_1e21_V_per_m2": -1.8, "asymmetry": 0.79, "Vzz_axis": "along c (towards a neighbouring Y)", "isotope": "14N", "quadrupole_coupling_size_MHz": 0.889, "highest_NQR_line_MHz": 0.842}}}, "structure": {"cell": {"a": 4.718, "b": 23.901, "c": 4.578}, "sites": [["Y", "2a", 0, 0, 0], ["Y", "4i", 0, 0.2014, 0], ["Y", "4i", 0, 0.3978, 0], ["Y", "4j", 0, 0.0975, 0.5], ["Ge", "2c", 0.5, 0, 0.5], ["Ge", "4j", 0, 0.3137, 0.5], ["N", "4i", 0, 0.1006, 0]], "relaxed_in": "r²SCAN", "starting_structure": "a calculated one from the Alexandria database"}, "ground_state": {"method": "r²SCAN", "program": "dft", "energy_above_hull_meV_per_atom": 220, "magnetic_order": "none"}, "notes_on_the_results": {"notes": ["In 10²¹ V/m², Vzz comes out as +0.55 (asymmetry 0.77) at Ge1. That isn't given as a value, since it changes much with the k-points.", "By Löwdin's projections, N's p orbital along the axis of Vzz holds 1.45 electrons, and the two across it 1.39 each on average. These counts move charge from anions to cations, so they compare only between sites with like neighbours, and to about 0.03 electron. In our tests an imbalance of under 0.2 electron followed the gradient poorly.", "At Y1, Y2, Y3, Y4 and Ge2, a coarser mesh of k-points may change the gradient by up to a quarter, or by 0.04 × 10²¹ V/m² where it is small."]}, "run_times": {"this_property": ["r²SCAN single point with electric field gradients, 2 runs (12 atoms): 7 s (432 k-points) and 13 s (720 k-points) on 16 vCPUs (AMD EPYC).", "r²SCAN single point (12 atoms, 432 k-points): 15 s on 16 vCPUs (AMD EPYC).", "Together these used 9.3 vCPU-minutes."]}}